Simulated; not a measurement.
{"formula": "PbFeO(BO3)", "space_group": "Pnma", "property": "formation and cohesive energy", "units": {"formation energy": "eV per atom", "cohesive energy": "eV per atom"}, "notes": ["The measured volume is a single paper's, mostly at room temperature, and other papers' can differ from it by 1 or 2%.", "These energies are for 0 K, without zero-point motion, and without spin–orbit coupling unless their method names it.", "The starting structure is a measured one from the Crystallography Open Database, with 28 atoms in the primitive cell.", "The ground states with a U are in r²SCAN+U (U = 2.5 eV on Fe) and PBE+U (U = 3.5 eV on Fe).", "Each ground state has the lowest of a few collinear magnetic orders, which needn't be the real crystal's.", "A method without structure_from relaxed the crystal itself. Its time sums all of its runs on this crystal, with any search of magnetic orders. A method with structure_from starts from that ground state, whose runs its time leaves out, and so does one with relaxed_again_from, which then relaxes the crystal by its own method. Runs on elements and free atoms, which many crystals share, are mostly left out too. Machines differ, so like runs' times can differ severalfold. K-points are counted before symmetry."], "calculated": {"the local density approximation": [{"method": "LDA", "program": "our DFT code", "notes": ["The ground state's runs didn't search the filling of the open d or f shell, so a state of lower energy, perhaps with a gap, may have been missed.", "Its PAW files were made for PBE, and in tests two programs' LDA formation energies typically differed by 0.01 eV per atom, and by 0.02 in oxides."], "values": {"formation energy": -1.882}, "volume_above_measured_percent": -14.3, "magnetic_order": "antiferromagnetic", "vCPU_hours": 6.6, "longest_run": "Our DFT code, LDA single point with band energies (56 atoms, 72 k-points, bands at 74 k-points, spin-polarised): 2.0 min on 16 vCPUs (AMD EPYC)"}], "GGAs": [{"method": "BLYP", "program": "our DFT code", "values": {"formation energy": -1.764}, "volume_above_measured_percent": 11.9, "magnetic_order": "antiferromagnetic", "vCPU_hours": 2.0, "longest_run": "Our DFT code, BLYP relaxation (28 atoms, 48 k-points, spin-polarised, 7 steps): 71 s on 16 vCPUs (AMD EPYC)"}, {"method": "PBE", "program": "our DFT code", "values": {"formation energy": -1.642}, "volume_above_measured_percent": 5.3, "magnetic_order": "antiferromagnetic", "vCPU_hours": 2.3, "longest_run": "Our DFT code, PBE single point (56 atoms, 24 k-points, spin-polarised, light settings): 73 s on 16 vCPUs (AMD EPYC)"}, {"method": "PBEsol", "program": "our DFT code", "values": {"formation energy": -1.669}, "volume_above_measured_percent": -2.4, "magnetic_order": "antiferromagnetic", "vCPU_hours": 11, "longest_run": "Our DFT code, PBEsol relaxation (56 atoms, 72 k-points, spin-polarised, 15 steps): 6.1 min on 16 vCPUs (AMD EPYC)", "notes_on_the_results": {"notes": ["Its formation energy is from fcc Pb (space group Fm-3m), hcp Fe (space group P6_3/mmc, antiferromagnetic in PBEsol, unlike the real metal; PBEsol puts this form 37 meV per atom lower than bcc Fe), α-rhombohedral B (space group R-3m) and O₂ molecules."]}}, {"method": "revPBE", "program": "our DFT code", "values": {"formation energy": -1.538}, "volume_above_measured_percent": 11.7, "magnetic_order": "antiferromagnetic", "vCPU_hours": 2.5, "longest_run": "Our DFT code, revPBE single point with band energies (28 atoms, 120 k-points, bands at 131 k-points, spin-polarised): 1.9 min on 16 vCPUs (Intel Xeon)"}, {"method": "RPBE", "program": "our DFT code", "values": {"formation energy": -1.541}, "volume_above_measured_percent": 13.4, "magnetic_order": "antiferromagnetic", "vCPU_hours": 2.9, "longest_run": "Our DFT code, RPBE single point with band energies (28 atoms, 120 k-points, bands at 122 k-points, spin-polarised): 2.0 min on 16 vCPUs (AMD EPYC)"}], "GGAs with dispersion forces": [{"method": "BEEF-vdW", "program": "VASP 6.6.1", "values": {"formation energy": -1.686}, "volume_above_measured_percent": 5.3, "magnetic_order": "antiferromagnetic"}, {"method": "optB88-vdW", "program": "VASP 6.6.1", "values": {"formation energy": -1.853}, "volume_above_measured_percent": -0.3, "magnetic_order": "antiferromagnetic"}, {"method": "PBE+D3", "program": "our DFT code", "caution": "Some of these results are doubtful; see the notes after them.", "values": {"formation energy": -1.67}, "volume_above_measured_percent": -0.2, "magnetic_order": "antiferromagnetic", "vCPU_hours": 2.9, "longest_run": "Our DFT code, PBE+D3 single point with band energies (28 atoms, 120 k-points, bands at 157 k-points, spin-polarised): 89 s on 16 vCPUs (AMD EPYC)", "notes_on_the_results": {"notes": ["D3's coefficients change steeply with this crystal's size, which may have given it a false cell, energy, modulus or magnetic order."]}}, {"method": "rev-vdW-DF2", "program": "VASP 6.6.1", "values": {"formation energy": -1.768}, "volume_above_measured_percent": -0.9, "magnetic_order": "antiferromagnetic"}, {"method": "revPBE+D3", "program": "our DFT code", "caution": "Some of these results are doubtful; see the notes after them.", "values": {"formation energy": -1.593}, "volume_above_measured_percent": 0.1, "magnetic_order": "antiferromagnetic", "vCPU_hours": 2.3, "longest_run": "Our DFT code, revPBE+D3 single point (56 atoms, 32 k-points, spin-polarised, light settings): 80 s on 16 vCPUs (Intel Xeon)", "notes_on_the_results": {"notes": ["D3's coefficients change steeply with this crystal's size, which may have given it a false cell, energy, modulus or magnetic order."]}}, {"method": "rVV10", "program": "VASP 6.6.1", "values": {"formation energy": -1.799}, "volume_above_measured_percent": 0.6, "magnetic_order": "antiferromagnetic"}, {"method": "vdW-DF-cx", "program": "VASP 6.6.1", "values": {"formation energy": -1.717}, "volume_above_measured_percent": -2.5, "magnetic_order": "antiferromagnetic"}, {"method": "vdW-DF2", "program": "VASP 6.6.1", "values": {"formation energy": -1.918}, "volume_above_measured_percent": 6.7, "magnetic_order": "antiferromagnetic"}, {"method": "vdW-DF3-opt2", "program": "VASP 6.6.1", "values": {"formation energy": -1.794}, "volume_above_measured_percent": -1.7, "magnetic_order": "antiferromagnetic"}], "meta-GGAs": [{"method": "LAK", "program": "VASP 6.6.1", "values": {"formation energy": -2.011}, "volume_above_measured_percent": 4.1, "magnetic_order": "antiferromagnetic"}, {"method": "MS2", "program": "VASP 6.6.1", "values": {"formation energy": -1.81}, "volume_above_measured_percent": -7.5, "magnetic_order": "antiferromagnetic"}, {"method": "revTPSS", "program": "VASP 6.6.1", "notes": ["In our tests this functional took one or more elements, which it isn't run on, to energies that seem too low by over 0.1 eV per atom. A compound could do the same."], "values": {"formation energy": -1.637}, "volume_above_measured_percent": 0.0, "magnetic_order": "antiferromagnetic"}, {"method": "r²SCAN", "program": "our DFT code", "values": {"formation energy": -1.914, "cohesive energy": 5.49}, "volume_above_measured_percent": 2.0, "magnetic_order": "antiferromagnetic", "vCPU_hours": 1.4, "longest_run": "Our DFT code, r²SCAN single point (56 atoms, 12 k-points, spin-polarised, light settings): 36 s on 16 vCPUs (AMD EPYC)"}, {"method": "r²SCAN", "program": "VASP 6.6.1", "values": {"formation energy": -1.915, "cohesive energy": 5.47}, "volume_above_measured_percent": 1.8, "magnetic_order": "antiferromagnetic"}, {"method": "r²SCAN+D3", "program": "our DFT code", "values": {"formation energy": -1.928}, "volume_above_measured_percent": 0.1, "magnetic_order": "antiferromagnetic", "vCPU_hours": 1.5, "longest_run": "Our DFT code, r²SCAN+D3 single point (56 atoms, 12 k-points, spin-polarised, light settings): 34 s on 16 vCPUs (Intel Xeon)"}, {"method": "r²SCAN+D4", "program": "our DFT code", "values": {"formation energy": -1.951}, "volume_above_measured_percent": 0.3, "magnetic_order": "antiferromagnetic", "vCPU_hours": 1.7, "longest_run": "Our DFT code, r²SCAN+D4 single point with band energies (28 atoms, 120 k-points, bands at 51 k-points, spin-polarised): 50 s on 16 vCPUs (Intel Xeon)"}, {"method": "r²SCAN+rVV10", "program": "our DFT code", "values": {"formation energy": -1.949, "cohesive energy": 5.62}, "volume_above_measured_percent": -0.6, "magnetic_order": "antiferromagnetic", "vCPU_hours": 1.9, "H100_GPU_hours": 0.0024, "longest_run": "Our DFT code, r²SCAN+rVV10 single point with band energies (28 atoms, 120 k-points, bands at 74 k-points, spin-polarised): 85 s on 16 vCPUs (Intel Xeon)"}, {"method": "r²SCAN+rVV10, corrected for spin–orbit coupling", "program": "our DFT code", "structure_from": "r²SCAN+rVV10", "spin_orbit_shift_from": {"formation energy": "r²SCAN+rVV10+SOC in our DFT code"}, "values": {"formation energy": -1.908}, "vCPU_hours": 0.46, "longest_run": "Our DFT code, r²SCAN+rVV10+SOC single point with band energies (28 atoms, 24 k-points, bands at 12 k-points): 1.7 min on 16 vCPUs (AMD EPYC)"}, {"method": "r²SCAN, corrected for spin–orbit coupling", "program": "our DFT code", "structure_from": "r²SCAN", "spin_orbit_shift_from": {"formation energy": "r²SCAN+SOC in our DFT code"}, "values": {"formation energy": -1.874}, "vCPU_hours": 0.6, "longest_run": "Our DFT code, r²SCAN+SOC single point with band energies (28 atoms, 24 k-points, bands at 12 k-points): 2.2 min on 16 vCPUs (AMD EPYC)"}], "functionals with a Hubbard U": [{"method": "PBE+U", "program": "our DFT code", "is_fitted_to_such_measurements": true, "notes": ["The reference energies of O₂, F₂, Cl₂ and each metal with a U, and most values of U, were fitted to measured formation enthalpies, which may have included this crystal's."], "values": {"formation energy": -1.991}, "volume_above_measured_percent": 7.2, "magnetic_order": "antiferromagnetic", "vCPU_hours": 1.1, "longest_run": "Our DFT code, PBE+U single point with band energies (28 atoms, 120 k-points, bands at 70 k-points, spin-polarised): 56 s on 16 vCPUs (AMD EPYC)"}, {"method": "r²SCAN+U", "program": "our DFT code", "is_fitted_to_such_measurements": true, "notes": ["The reference energies of O₂, F₂, Cl₂ and each metal with a U, and most values of U, were fitted to measured formation enthalpies, which may have included this crystal's."], "values": {"formation energy": -1.988}, "volume_above_measured_percent": 2.4, "magnetic_order": "antiferromagnetic", "vCPU_hours": 2.3, "longest_run": "Our DFT code, r²SCAN+U relaxation (28 atoms, 60 k-points, spin-polarised, 9 steps): 71 s on 16 vCPUs (AMD EPYC)"}, {"method": "r²SCAN+U, corrected for spin–orbit coupling", "program": "our DFT code", "structure_from": "r²SCAN+U", "spin_orbit_shift_from": {"formation energy": "r²SCAN+U+SOC in our DFT code"}, "is_fitted_to_such_measurements": true, "notes": ["The reference energies of O₂, F₂, Cl₂ and each metal with a U, and most values of U, were fitted to measured formation enthalpies, which may have included this crystal's."], "values": {"formation energy": -1.947}, "vCPU_hours": 0.63, "longest_run": "Our DFT code, r²SCAN+U+SOC single point with band energies (28 atoms, 24 k-points, bands at 14 k-points): 2.4 min on 16 vCPUs (AMD EPYC)"}], "hybrid functionals": [{"method": "B3LYP", "program": "our DFT code", "values": {"formation energy": -1.975}, "volume_above_measured_percent": 7.6, "magnetic_order": "antiferromagnetic", "vCPU_hours": 7.9, "longest_run": "Our DFT code, B3LYP single point (28 atoms, 16 k-points, spin-polarised): 7.8 min on 16 vCPUs (Intel Xeon)"}, {"method": "HSE06", "program": "our DFT code", "values": {"formation energy": -1.87}, "volume_above_measured_percent": 3.6, "magnetic_order": "antiferromagnetic", "vCPU_hours": 8.4, "longest_run": "Our DFT code, HSE06 single point (28 atoms, 16 k-points, spin-polarised): 9.8 min on 16 vCPUs (AMD EPYC)"}, {"method": "HSE06+D3", "program": "our DFT code", "values": {"formation energy": -1.881}, "volume_above_measured_percent": -0.4, "magnetic_order": "antiferromagnetic", "vCPU_hours": 6.0, "H100_GPU_hours": 0.0024, "longest_run": "Our DFT code, HSE06+D3 single point (28 atoms, 16 k-points, spin-polarised): 4.8 min on 16 vCPUs (AMD EPYC)"}, {"method": "HSEsol", "program": "our DFT code", "values": {"formation energy": -1.909}, "volume_above_measured_percent": -0.2, "magnetic_order": "antiferromagnetic", "vCPU_hours": 21, "longest_run": "Our DFT code, HSEsol relaxation (28 atoms, 16 k-points, spin-polarised, 10 steps): 31 min on 16 vCPUs (Intel Xeon)"}, {"method": "PBE0", "program": "our DFT code", "values": {"formation energy": -1.881}, "volume_above_measured_percent": 3.4, "magnetic_order": "antiferromagnetic", "vCPU_hours": 6.7, "longest_run": "Our DFT code, PBE0 relaxation (28 atoms, 16 k-points, spin-polarised, 7 steps): 4.5 min on 16 vCPUs (AMD EPYC)"}, {"method": "r²SCAN0", "program": "our DFT code", "values": {"formation energy": -2.073}, "volume_above_measured_percent": 0.8, "magnetic_order": "antiferromagnetic", "vCPU_hours": 7.5, "longest_run": "Our DFT code, r²SCAN0 single point (28 atoms, 16 k-points, spin-polarised): 6.4 min on 16 vCPUs (Intel Xeon)"}, {"method": "r²SCANh", "program": "our DFT code", "values": {"formation energy": -1.977}, "volume_above_measured_percent": 1.4, "magnetic_order": "antiferromagnetic", "vCPU_hours": 5.7, "longest_run": "Our DFT code, r²SCANh relaxation (28 atoms, 16 k-points, spin-polarised, 5 steps): 3.1 min on 16 vCPUs (Intel Xeon)"}, {"method": "HSE06, corrected for spin–orbit coupling", "program": "our DFT code", "structure_from": "HSE06", "spin_orbit_shift_from": {"formation energy": "r²SCAN+SOC in our DFT code"}, "values": {"formation energy": -1.83}, "vCPU_hours": 0.76, "longest_run": "Our DFT code, r²SCAN+SOC single point with band energies (28 atoms, 24 k-points, bands at 12 k-points): 2.9 min on 16 vCPUs (Intel Xeon)"}]}, "without_a_value": [{"methods": ["AM05 in VASP"], "why": "It ran, and gave no value of this that we count. Its report says: Elemental O couldn't be calculated in AM05, so there is no formation energy."}, {"methods": ["optB86b-vdW in VASP"], "why": "It ran, and gave no value of this that we count. Its report says: Elemental Fe couldn't be calculated in optB86b-vdW, so there is no formation energy."}, {"methods": ["SCAN in VASP"], "why": "Our set-up doesn't run it."}, {"methods": ["OFR2 in VASP"], "why": "Our set-up doesn't run it."}]}